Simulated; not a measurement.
{"formula": "AlN", "space_group": "Fm-3m", "property": "point defect", "of": {"defect": "O on N's site"}, "method": {"name": "HSE06 supercell at one k-point, with the atoms held where r²SCAN left them after a search in PBEsol, and corrected for its size", "program": "VASP 6.6.1, with our DFT code for the band gap and the permittivities, and pydefect 0.10.1 for the correction", "known_error": "Twenty donors' levels were 0.13 eV from measured ones on average, but the eight deeper than 0.1 eV were 0.3 off and the worst 1.2."}, "notes": ["Charges from +1 to −1 were calculated, in a supercell of 78 atoms whose images lie 9.5 Å apart. There, at one mean-value k-point, away from Γ, VASP relaxed ten defect structures with PBEsol, and then, with r²SCAN, the best at each charge that the defect held. A relaxation stops, often at its first step in the second functional, once it is predicted to gain under 4 meV more in the first or 8 meV in the second, and that gain is counted. One that runs out of steps may have up to 50 meV left. The size correction (after Kumagai and Oba) uses a static permittivity of 17.9.", "Only the nearest neighbours are listed, so longer bonds may be left out.", "The remaining notes are on the crystal's structure and ground state.", "A real form can lie above another if it is made at high pressure or temperature. DFT can also misrank two forms, as r²SCAN puts rutile above anatase, and hcp Co above bcc.", "The gap in r²SCAN is typically 20 to 30% too narrow, by our tests."], "caution": "Some of these results are doubtful; see the notes after them.", "structure": {"cell": {"a": 4.038}, "sites": [["Al", "4a", 0, 0, 0], ["N", "4b", 0.5, 0.5, 0.5]], "relaxed_in": "r²SCAN", "starting_structure": "a calculated one from the Materials Project"}, "values": {"host_band_gap_eV": 6.06, "stable_charges": [1, -1], "further_charges_may_be_stable": true, "transition_levels": [{"charges": "+1/-1", "above_valence_band_eV": 5.58, "below_conduction_band_eV": 0.47}]}, "ground_state": {"method": "r²SCAN", "program": "our DFT code", "energy_above_hull_meV_per_atom": 169, "magnetic_order": "none"}, "notes_on_the_results": {"notes": ["VASP then ran HSE06 on three of the defect's structures and on the perfect cell, with the atoms held. Those are the states that were stable in r²SCAN or might become so, and the hybrid hasn't tested any other charge. The valence-band top is the perfect cell's highest level, moved by r²SCAN's step from its k-point to the true top, and the gap of 6.1 eV is HSE06's by our DFT code.", "As the Fermi level rises through the gap, the defect's charge goes from +1 to −1. (+1/−1) lies 5.58 eV above the valence-band top and 0.47 eV below the conduction-band bottom. It takes more than one electron at once (negative U), and there the charge 0 lies 0.46 eV higher by a hydrogen-like estimate.", "Counting from the valence-band top, the study from r²SCAN's energies, in the same gap, has (+1/0) at 5.59 eV; (0/−1) unsettled at 5.94 eV. That study's energy at a charge of 0 isn't plain r²SCAN's, whose self-interaction tends to spread a carrier. The trapped electron's energy is taken from its orbital, as calculated in the same structure without that carrier. Not all of that study's levels are settled.", "At a charge of +1, it has 6 Al at 2.08 Å, where N had 6 Al at 2.02 Å. At a charge of −1, it has 3 Al at 1.77 Å, where N had 6 Al at 2.02 Å (of which 3 Al are now 2.50 Å away), and lies 0.7 Å off the site.", "With self-interaction taken out, the study in r²SCAN traps an electron 0.47 eV from the conduction-band bottom, at a charge of 0. Methods can differ by half an eV or more on such a carrier, even on one structure.", "A charge of 0 came out stable in r²SCAN, and here its energy is only an estimate, so the level that skips it may be false.", "HSE06 often makes so wide a gap too narrow, by a few tenths of an eV or, in the widest, by over 2 eV, so levels may lie further from one edge or both than is given, and one just inside the true gap may be missed.", "The remaining notes are on the crystal's structure and ground state.", "The crystal lies 169 meV per atom above another structure of this formula, a measured one (COD 9008860) in space group P6_3mc."]}, "run_times": {"this_property": ["Our DFT code, r²SCAN single point (2 atoms, 8×8×8 k-mesh): 4 s on 4 vCPUs (Intel Xeon).", "Our DFT code, HSE06 single point with band energies (2 atoms, 7×7×7 k-mesh, bands at 1 k-point): 4 s on 16 vCPUs (AMD EPYC).", "Our DFT code, r²SCAN single point with band energies (2 atoms, 10×10×10 k-mesh, bands at 4 k-points): 2 s on 4 vCPUs (AMD EPYC).", "Our DFT code, r²SCAN DFPT Γ-point phonons, permittivity and Born charges with their ground state (2 atoms, 8×8×8 k-mesh, further k-points of its own for the field's response): 5 s on 4 vCPUs (AMD EPYC).", "pydefect, finite-size charge corrections, 14 runs: 2 to 3 s each on 4 vCPUs, summing to 31 s.", "Its runs, timed or not, include those on the perfect crystal, and the semilocal search for the defect's structures."]}}